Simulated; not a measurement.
{"formula": "V2MoO8", "space_group": "C2/m", "property": "surface energy and band edges", "of": {"face": "(2 0 1)", "termination": "half a plane of MoO, with O at 0.43 Å beneath it as cut"}, "method": {"name": "r²SCAN on a slab, with HSE06 for the band edges that are marked so", "program": "dft", "known_error": "In our tests on ten faces, ionisation energies were on average 0.4 eV off in HSE06 and 0.8 in r²SCAN, and up to 1.1 and 1.7 too low (MgO), and seven faces' affinities 0.3 and 0.4 eV off on average, and up to 0.9 and 1.2; the surface energy is untested."}, "notes": ["The band edges given are the crystal's own.", "The surface stress is rough: in our test on one face of a metal, it went from 0.8 to 1.9 N/m with the mesh and the thickness.", "The cut leaves half of one plane on each side, and a face that ends in a whole plane can have very different values.", "The cut breaks 5.2 Mo–O (1.89 to 1.93 Å) and 5.2 V–O (2.27 Å) bonds per nm², for the two new faces together.", "The slab is bare and stoichiometric. A learned potential (PET-OMat) chose its cut and starting positions, from which r²SCAN relaxed it, with its middle held. A reconstruction may have been missed.", "The remaining notes are on the crystal's structure and ground state.", "A real form can lie above another if it is made at high pressure or temperature. DFT can also misrank two forms, as r²SCAN puts rutile above anatase, and hcp Co above bcc."], "caution": "Some of these results are doubtful; see the notes after them.", "structure": {"cell": {"a": 19.188, "b": 3.71, "c": 3.857, "beta": 90.21}, "sites": [["V", "4i", 0.1896, 0, 0.0909], ["Mo", "2a", 0, 0, 0], ["O", "2b", 0, 0.5, 0], ["O", "2c", 0, 0, 0.5], ["O", "4i", 0.0987, 0, 0.0044], ["O", "4i", 0.189, 0, 0.5025], ["O", "4i", 0.2913, 0, 0.9935]], "relaxed_in": "r²SCAN", "starting_structure": "a calculated one from the Materials Project", "slab": {"atoms": 110, "thickness_A": 17.9, "surface_cell": {"a": 3.71, "b": 20.71, "gamma": 90.0}}}, "values": {"surface_energy_J_per_m2": null, "ionisation_energy_eV": 6.95, "electron_affinity_eV": 6.84, "ionisation_energy_hse06_eV": 7.47, "electron_affinity_hse06_eV": 6.64, "work_function_eV": 6.6, "gap_at_face_eV": 0.0, "tensile_surface_stress_averaged_over_directions_N_per_m": 1.6, "outer_atoms_move_out_from_slab_middle_A": {"Mo": 0.13, "O": 0.71}}, "ground_state": {"method": "r²SCAN", "program": "dft", "energy_above_hull_meV_per_atom": 72, "magnetic_order": "none"}, "notes_on_the_results": {"notes": ["Relaxed in a learned potential, the crystal would itself distort in this face's cell. That may have lowered the surface energy by up to 0.13 J/m², so it isn't given as a value. The slab's free planes may have distorted too, so its other values are less sure.", "The surface energy isn't converged with thickness: a thinner slab gives 0.99 J/m².", "The face has states of its own at the Fermi level. Moments or a larger reconstruction could open a gap and lower the energy.", "In the slab's middle the Fermi level lies 0.2 eV above the crystal's gap. In a thick crystal, charge would pass between the face and the inside and bend the bands, so the ionisation energy and the affinity may be too high by about as much.", "HSE06 was run on a mesh that is coarse for a slab with no gap, so its band edges are less sure.", "The surface stress isn't converged with thickness: a thinner slab gives 0.8 N/m.", "Another cut of this face, which the learned potential puts about as low or lower, wasn't calculated to the end or failed a check.", "The remaining notes are on the crystal's structure and ground state.", "Another structure of this formula, one from the Materials Project in space group Cm, lies 48 meV per atom below the crystal.", "In r²SCAN, a gap as narrow as this crystal's is often half the real one, or less."]}, "run_times": {"this_property": ["The learned potential PET-OMat, first guess at the structure, which DFT may not use (11 atoms): 8 s on 4 vCPUs (AMD EPYC).", "The learned potential PET-OMat, screening and relaxations of candidate slabs, 3 runs (at most 128 atoms): from 2.3 min (1 face) to 12 min (15 faces) on 16 vCPUs (AMD EPYC), summing to 17 min.", "r²SCAN single point, 16 runs: from 15 s (11 atoms, 400 k-points) to 7.3 min (132 atoms, 30 k-points, cell with vacuum) on 16 vCPUs, summing to 38 min.", "r²SCAN single point (11 atoms, 240 k-points): 18 s on 4 vCPUs (AMD EPYC).", "r²SCAN relaxation in a fixed cell, 6 runs (cell with vacuum): from 73 s (88 atoms, 6 k-points, 10 steps) to 7.6 min (132 atoms, 20 k-points, 10 steps) on 16 vCPUs (AMD EPYC), summing to 17 min.", "HSE06 single point with band energies (11 atoms, 100 k-points, bands at 1 k-point): 16 s on 16 vCPUs (AMD EPYC).", "HSE06 single point, 2 runs: 53 s (11 atoms, 100 k-points) and 2.9 h (66 atoms, 6 k-points, cell with vacuum) on 16 vCPUs.", "r²SCAN single point with band energies, 2 runs (11 atoms, bands at 1 k-point): 8 s (100 k-points) and 10 s (192 k-points) on 4 vCPUs (AMD EPYC).", "HSE06 single point, unfinished (88 atoms, 6 k-points, cell with vacuum): 5.0 h on 32 vCPUs (Intel Xeon).", "Together these used 227 vCPU-hours.", "These runs were for 5 cuts of its faces together."]}}